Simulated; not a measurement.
{"formula": "Ca8Fe3N8", "space_group": "C2/m", "property": "relaxed structure and formation energy", "method": {"name": "r²SCAN", "program": "dft", "known_error": "On magnetic metals in our tests, it missed measured formation enthalpies by 0.08 eV per atom and volumes by 2% on average. Its competing phases and elements may have used any of our builds. Put on one zero, their energies agreed within 0.13 meV per atom in nine of ten, but about one magnetic run in fifty ended in another state."}, "notes": ["A learned potential took the relaxation's first steps, and DFT finished it. No distortion of lower symmetry was looked for, except any that an order of spins or orbitals brings, so the crystal may be unstable against one.", "The hull is built from a list of measured and predicted phases of these elements, in the same method. Most of those were relaxed by a learned potential and then loosely by DFT, which in a few left the potential's cell as it was.", "In our tests the cohesive energies of 22 transition metals missed by 0.4 eV per atom on average, and a compound carries its elements' errors in proportion.", "The states at the Fermi level are averaged over about 0.1 eV.", "A label such as Ca1 counts that element's sites, in the structure's order.", "The formation energy is relative to fcc Ca, ferromagnetic bcc Fe and N₂ molecules.", "Our list of phases has no other structure of this formula, so none was compared.", "The relaxed crystal is itself among the listed phases, one from the Materials Project.", "r²SCAN can give a metal moments that are too large, or that the real one lacks, and can choose the wrong order."], "caution": "Some of these results are doubtful; see the notes after them.", "structure": {"cell": {"a": 17.786, "b": 4.969, "c": 7.073, "beta": 106.24}, "sites": [["Ca", "4i", 0.0919, 0, 0.4679], ["Ca", "4i", 0.1669, 0, 0.97], ["Ca", "4i", 0.3015, 0, 0.6914], ["Ca", "4i", 0.4694, 0, 0.2432], ["Fe", "2a", 0, 0, 0], ["Fe", "4i", 0.312, 0, 0.2928], ["N", "4i", 0.0302, 0, 0.7719], ["N", "4i", 0.2198, 0, 0.331], ["N", "4i", 0.3231, 0, 0.0581], ["N", "4i", 0.3955, 0, 0.4948]], "relaxed_in": "r²SCAN", "before_relaxation": {"source": "a calculated one from the Materials Project", "space_group": "C2/m", "cell": {"a": 17.874, "b": 5.004, "c": 7.124, "beta": 106.07}, "sites": [["Ca", "4i", 0.0928, 0, 0.4648], ["Ca", "4i", 0.1661, 0, 0.9694], ["Ca", "4i", 0.3006, 0, 0.6919], ["Ca", "4i", 0.4705, 0, 0.2423], ["Fe", "2a", 0, 0, 0], ["Fe", "4i", 0.3122, 0, 0.2935], ["N", "4i", 0.0296, 0, 0.7716], ["N", "4i", 0.2197, 0, 0.3315], ["N", "4i", 0.3226, 0, 0.0575], ["N", "4i", 0.3956, 0, 0.496]]}}, "values": {"formation_energy_eV_per_atom": -0.916, "energy_above_hull_meV_per_atom": 7, "cohesive_energy_eV_per_atom": 4.55, "band_gap_eV": 0.0, "states_at_fermi_level_per_eV_per_atom": 0.12, "unenhanced_sommerfeld_coefficient_mJ_per_K2_per_mol_of_atoms": 0.29, "density_g_per_cm3": 3.32, "volume_Å3_per_atom": 15.79, "magnetic_order": "ferrimagnetic", "kind_of_order_is_decided_in_this_method": true, "net_moment_μB_per_formula_unit": 2.0, "dimensions_of_bonding": 3, "is_polar": false, "nearest_neighbours_Å": {"Fe–N": 1.73, "Ca–N": 2.35}, "neighbours": {"Ca1 and Ca4": "5 N at 2.35 to 2.71 Å [distorted CaN₅ square pyramid]", "Ca2 and Ca3": "5 N at 2.44 to 2.67 Å [distorted CaN₅ square pyramid]", "Fe1": "2 N at 1.84 Å (180° apart)", "Fe2": "3 N (2 at 1.73 and 1 at 1.75 Å) [FeN₃ trigonal plane]", "N1, N2, N3 and N4": "1 Fe at 1.73 to 1.84 Å and 5 Ca at 2.35 to 2.71 Å"}, "shortest_distances_of_other_pairs_Å": {"Ca–Fe": 2.88, "Ca–Ca": 3.39}, "lowest_mixture_of_other_formulas": [{"formula": "Ca3FeN3", "space_group": "Cmcm", "share_of_atoms": 0.737, "formation_energy_eV_per_atom": -0.931, "structure_is_by_analogy": true}, {"formula": "Ca2FeN2", "space_group": "C2/m", "share_of_atoms": 0.263, "formation_energy_eV_per_atom": -0.897, "structure_is_from": "the Materials Project"}], "energy_above_that_mixture_meV_per_atom": 7}, "notes_on_the_results": {"notes": ["Through its 5 N, Ca1 shares edges with 7 Ca, and corners with 6 Ca (Ca–N–Ca 84 to 170°) and 5 Fe. Through their 5 N, Ca2 and Ca3 each share edges with 6 Ca and 1 Fe, and corners with 8 Ca (Ca–N–Ca 84 to 170°) and 3 Fe. Through its 5 N, Ca4 shares edges with 7 Ca and 1 Fe, and corners with 6 Ca (Ca–N–Ca 104 to 175°) and 3 Fe. Through its 2 N, Fe1 shares corners with 10 Ca. Through its 3 N, Fe2 shares edges with 3 Ca, and corners with 9 Ca.", "It has no gap, as the valence and conduction bands overlap, by at least 0.41 eV.", "Its bands, in r²SCAN, touch or overlap only slightly, and that functional can close a real gap."]}, "run_times": {"relaxation_and_ground_state": ["r²SCAN single point (19 atoms, 36 k-points, spin-polarised): 30 s on 4 vCPUs (AMD EPYC).", "r²SCAN single point, 27 runs: from 12 s (19 atoms, 196 k-points, light settings) to 4.7 min (38 atoms, 168 k-points, spin-polarised) on 16 vCPUs (AMD EPYC), summing to 24 min.", "r²SCAN relaxation, 3 runs (spin-polarised): from 22 s (19 atoms, 144 k-points, 5 steps) to 7.9 min (38 atoms, 72 k-points, 10 steps) on 16 vCPUs (AMD EPYC), summing to 8.9 min.", "r²SCAN single point with band energies, 4 runs (19 atoms, 336 k-points, spin-polarised): from 31 s (bands at 41 k-points) to 69 s (bands at 233 k-points) on 16 vCPUs (AMD EPYC), summing to 2.8 min.", "Together these used 9.5 vCPU-hours."]}}